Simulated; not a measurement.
{"formula": "Ho2SbO2", "space_group": "I4/mmm", "property": "surface energy and work function", "of": {"face": "(0 0 1)", "termination": "half a plane of Sb, with Ho at 2.20 Å beneath it as cut"}, "method": {"name": "r²SCAN on a slab", "program": "our DFT code", "known_error": "In our r²SCAN tests, work functions were 0.2 eV too low on average and up to 0.7 (37 faces of 16 crystals), and five elements' mean surface energies within 21% of measurement; compounds' are untested."}, "notes": ["The surface stress is rough: in our test on one face of a metal, it went from 0.8 to 1.9 N/m with the mesh and the thickness.", "The cut leaves half of one plane on each side, and a face that ends in a whole plane can have very different values.", "The cut breaks 27.6 Ho–Sb (3.48 Å) bonds per nm², for the two new faces together.", "The slab is bare and stoichiometric. A learned potential (PET-OMat) chose its cut and starting positions, from which r²SCAN relaxed it. A reconstruction may have been missed, and no other thickness was tried.", "The values leave out spin–orbit coupling.", "The remaining notes are on the crystal's structure and ground state.", "Ho is calculated as trivalent, with its 4f electrons held in the core, so their moment and levels are left out. Its PAW file is pslibrary's, regenerated with an added f projector that was set by agreement with VASP.", "The ground state's values with spin–orbit coupling are our DFT code's without it, plus the changes that VASP finds in r²SCAN, since our DFT code can't add it with our PAW files that hold 4f electrons in the core."], "caution": "Some of these results are doubtful; see the notes after them.", "values": {"surface_energy_J_per_m2": 1.12, "work_function_eV": 5.61, "tensile_surface_stress_averaged_over_directions_N_per_m": -0.5, "outer_atoms_move_out_from_slab_middle_A": {"Sb": -0.15}}, "structure": {"cell": {"a": 3.81, "c": 13.201}, "sites": [["Ho", "4e", 0, 0, 0.3337], ["Sb", "2a", 0, 0, 0], ["O", "4d", 0, 0.5, 0.25]], "relaxed_in": "r²SCAN", "starting_structure": "a calculated one from the Materials Project", "slab": {"atoms": 20, "thickness_A": 13.2, "surface_cell": {"a": 3.81, "b": 7.62, "gamma": 90.0}}}, "ground_state": {"method": "r²SCAN", "program": "our DFT code", "energy_above_hull_meV_per_atom": 0, "magnetic_order_without_4f_moments": "none"}, "notes_on_the_results": {"notes": ["The final run, on a finer mesh than the relaxation's, leaves forces of up to 0.10 eV/Å, so the moves are rough.", "Another cut of this face gives 1.46 J/m², as the mean of its two sides."]}, "run_times": {"this_property": ["The learned potential PET-OMat, first guess at the structure, which DFT may not use (5 atoms): 7 s on 4 vCPUs (AMD EPYC).", "The learned potential PET-OMat, screening and relaxations of candidate slabs, 3 runs (at most 112 atoms): from 38 s (1 face) to 4.4 min (12 faces) on 16 vCPUs (AMD EPYC), summing to 5.7 min.", "Our DFT code, r²SCAN relaxation in a fixed cell, 4 runs (cell with vacuum): from 20 s (20 atoms, 50 k-points, 6 steps) to 2.0 min (40 atoms, 30 k-points, 7 steps) on 16 vCPUs (AMD EPYC), summing to 4.1 min.", "Our DFT code, r²SCAN single point, 6 runs: from 27 s (20 atoms, 120 k-points, cell with vacuum) to 82 s (40 atoms, 64 k-points, cell with vacuum) on 16 vCPUs (AMD EPYC), summing to 4.4 min.", "Our DFT code, r²SCAN single point (5 atoms, 2,415 k-points): 75 s on 4 vCPUs (AMD EPYC).", "Together these used 3.9 vCPU-hours.", "These runs were for 4 cuts of its faces together."]}}